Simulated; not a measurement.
{"formula": "Sr2Mo2O5N", "space_group": "Pmmm", "property": "relaxed structure and formation energy", "method": {"name": "r²SCAN+U (U = 2.7 eV on Mo)", "program": "dft", "known_error": "On oxides and halides with a U in our tests, it missed measured formation enthalpies by 0.03 eV per atom and volumes by 1% on average. Its competing phases and elements may have used any of our builds. Put on one zero, their energies agreed within 0.13 meV per atom in nine of ten, but about one magnetic run in fifty ended in another state."}, "notes": ["A learned potential took the relaxation's first steps, and DFT finished it. No distortion of lower symmetry was looked for, except any that an order of spins or orbitals brings, so the crystal may be unstable against one.", "The hull is built from a list of measured and predicted phases of these elements, in the same method. Most of those were relaxed by a learned potential and then loosely by DFT, which in a few left the potential's cell as it was.", "The energies of the metals with a U, and of O₂, F₂ and Cl₂, each have a shift that is fitted to measured formation enthalpies.", "The states at the Fermi level are averaged over about 0.1 eV.", "A label such as Mo1 counts that element's sites, in the structure's order.", "r²SCAN+U can choose the wrong magnetic order, or give one to a crystal that really has none."], "caution": "Some of these results are doubtful; see the notes after them.", "structure": {"cell": {"a": 3.941, "b": 4.059, "c": 7.982}, "sites": [["Sr", "2q", 0, 0, 0.257], ["Mo", "1f", 0.5, 0.5, 0], ["Mo", "1h", 0.5, 0.5, 0.5], ["O", "1b", 0.5, 0, 0], ["O", "1d", 0.5, 0, 0.5], ["O", "1e", 0, 0.5, 0], ["O", "2t", 0.5, 0.5, 0.2482], ["N", "1g", 0, 0.5, 0.5]], "relaxed_in": "r²SCAN+U (U = 2.7 eV on Mo)", "before_relaxation": {"source": "a calculated one from the Open Quantum Materials Database", "space_group": "Pmmm", "cell": {"a": 3.971, "b": 3.989, "c": 7.958}, "sites": [["Sr", "2q", 0, 0, 0.2581], ["Mo", "1f", 0.5, 0.5, 0], ["Mo", "1h", 0.5, 0.5, 0.5], ["O", "1b", 0.5, 0, 0], ["O", "1d", 0.5, 0, 0.5], ["O", "1e", 0, 0.5, 0], ["O", "2t", 0.5, 0.5, 0.2477], ["N", "1g", 0, 0.5, 0.5]]}}, "values": {"formation_energy_eV_per_atom": -2.249, "energy_above_hull_meV_per_atom": 60, "band_gap_eV": 0.0, "states_at_fermi_level_per_eV_per_atom": 0.2, "unenhanced_sommerfeld_coefficient_mJ_per_K2_per_mol_of_atoms": 0.47, "density_g_per_cm3": 6.0, "volume_Å3_per_atom": 12.77, "magnetic_order": "antiferromagnetic", "kind_of_order_is_decided_in_this_method": true, "net_moment_μB_per_formula_unit": 0.0, "dimensions_of_bonding": 3, "is_polar": false, "nearest_neighbours_Å": {"Mo–N": 1.97, "Mo–O": 1.97, "Sr–O": 2.76}, "neighbours": {"Sr": "10 O at 2.76 to 2.89 Å and 2 N at 2.81 Å [SrO₁₀N₂ cuboctahedron]", "Mo1": "6 O (2 at 1.97, 2 at 1.98 and 2 at 2.03 Å) [MoO₆ octahedron]", "Mo2": "2 N at 1.97 Å and 4 O (2 at 2.01 and 2 at 2.03 Å) [MoN₂O₄ octahedron]", "O1, O2, O3 and O4": "2 Mo at 1.97 to 2.03 Å (180° apart) and 4 Sr at 2.76 to 2.89 Å", "N": "2 Mo at 1.97 Å (180° apart) and 4 Sr at 2.81 Å"}, "shortest_distances_of_other_pairs_Å": {"Sr–Mo": 3.43, "Sr–Sr": 3.88, "Mo–Mo": 3.94}, "lowest_mixture_of_other_formulas": [{"formula": "SrMoO2N", "space_group": "Pmma", "share_of_atoms": 0.5, "formation_energy_eV_per_atom": -1.981, "structure_is_from": "our own calculations"}, {"formula": "SrMoO3", "space_group": "P-1", "share_of_atoms": 0.5, "formation_energy_eV_per_atom": -2.637, "structure_is_from": "the Materials Project"}], "energy_above_that_mixture_meV_per_atom": 60}, "notes_on_the_results": {"notes": ["Through its 10 O and 2 N, Sr shares faces with 6 Sr and 8 Mo, and corners with 12 Sr. Through its 6 O, Mo1 shares faces with 8 Sr, and corners with 6 Mo (Mo–O–Mo 180°). Through its 4 O and 2 N, Mo2 shares faces with 8 Sr, and corners with 6 Mo (Mo–N/O–Mo 180°).", "The formation energy is relative to fcc Sr (ferromagnetic in r²SCAN, unlike the real metal; the moments lower that metal by about 8 meV per Sr atom), Mo's fitted energy, O₂'s fitted energy and N₂ molecules.", "Another structure of this formula, one from OQMD in space group P4/mmm, lies 52 meV per atom below the crystal. That structure has a formation energy of −2.302 eV per atom and 12.8 Å³ per atom, and is listed with 10 atoms in its primitive cell. On its own mesh of k-points, that structure's gap is zero in r²SCAN+U (a full calculation may find another magnetic order, and a gap that differs by about 1 eV).", "Occupations of the d shells' natural orbitals, out of 1 for each spin, with U = 2.7 eV on Mo: Mo1, majority 0.84, 0.78, 0.63, 0.35, 0.34 and minority 0.33, 0.32, 0.23 × 2, 0.21; Mo2, majority 0.81, 0.68, 0.55, 0.44, 0.33 and minority 0.41, 0.32, 0.30, 0.27, 0.23.", "The electrons with a U may settle in several states, and this is the lowest that a search found in this cell.", "Its electrons could fill whole bands, but these overlap the next by at least 1.54 eV.", "The crystal comes out as a metal with its U, which suits insulators: a U favours moments, and an order of charges or orbitals that would open a gap can be missed."]}, "run_times": {"relaxation_and_ground_state": ["The learned potential PET-MAD, first guess at the structure, which DFT may not use (10 atoms): 10 s on 4 vCPUs (Intel Xeon).", "r²SCAN+U single point, 10 runs (10 atoms): from 17 s to 56 s (both of those: 64 k-points, spin-polarised) on 4 vCPUs (Intel Xeon), summing to 4.9 min.", "r²SCAN+U single point, 13 runs (spin-polarised): from 7 s (20 atoms, 108 k-points, light settings) to 49 s (40 atoms, 48 k-points, light settings) on 16 vCPUs, summing to 5.4 min.", "r²SCAN+U search for the lowest filling of the orbitals, 2 runs (spin-polarised, light settings): 31 s (20 atoms, 12 k-points) and 4.0 min (10 atoms, 18 k-points) on 4 vCPUs (Intel Xeon).", "r²SCAN+U relaxation, 10 runs (spin-polarised): from 18 s (20 atoms, 160 k-points, 6 steps) to 78 s (20 atoms, 160 k-points, 5 steps) on 16 vCPUs, summing to 7.9 min.", "r²SCAN+U single point, 3 runs (20 atoms, spin-polarised, light settings): from 7 s to 28 s (both of those: 108 k-points) on 16 vCPUs, summing to 47 s.", "r²SCAN+U single point, 8 runs (20 atoms, 24 k-points, spin-polarised, light settings): 31 s to 1.8 min each on 4 vCPUs (Intel Xeon), summing to 6.4 min.", "r²SCAN+U single point with band energies (20 atoms, 350 k-points, bands at 170 k-points, spin-polarised): 56 s on 16 vCPUs (Intel Xeon).", "Together these used 5.1 vCPU-hours."]}}